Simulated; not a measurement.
{"formula": "LiAc2PdO6", "space_group": "P2_1/c", "property": "Bader charges", "method": {"name": "r²SCAN, with Bader's analysis of the density", "program": "our DFT code", "known_error": "In our tests on over 100 crystals, our DFT code's and VASP's mean charges of an element differed by 0.01 e in the median, and by about 0.3 e at most, in perchlorates, where our DFT code's match a calculation with all the electrons."}, "notes": ["A Bader charge is not an oxidation state: in a salt it's usually smaller, and in an alloy it also counts how the atoms share the space.", "Our own script averages the atoms' charges, and gives any maximum of the density on a bond between two like atoms of a non-metal or metalloid to those atoms.", "Electrons between the atoms, as in an electride, count as an atom's unless the density has a maximum there.", "The values leave out spin–orbit coupling.", "The remaining notes are on the crystal's structure and ground state.", "Without a U, r²SCAN can turn an insulating oxide or halide with moments into a metal.", "r²SCAN can give a metal moments that are too large, or that the real one lacks, and can choose the wrong order."], "structure": {"cell": {"a": 5.666, "b": 5.591, "c": 9.747, "beta": 125.46}, "sites": [["Li", "2a", 0, 0, 0], ["Pd", "2d", 0.5, 0, 0.5], ["Ac", "4e", 0.2507, 0.0152, 0.7491], ["O", "4e", 0.2049, 0.0025, 0.2549], ["O", "4e", 0.2647, 0.7266, 0.0275], ["O", "4e", 0.3004, 0.2351, 0.0256]], "relaxed_in": "r²SCAN", "starting_structure": "a calculated one from the Alexandria database"}, "values": {"mean_charges_e": {"Li": 0.9, "Pd": 1.55, "Ac": 2.3, "O": -1.17}, "mean_basin_volumes_Å3": {"Li": 2.7, "Pd": 9.8, "Ac": 20.0, "O": 12.2}}, "ground_state": {"method": "r²SCAN", "program": "our DFT code", "energy_above_hull_meV_per_atom": 0, "magnetic_order": "ferromagnetic"}, "run_times": {"this_property": ["Our DFT code, r²SCAN single point with Bader charges (20 atoms, 400 k-points, spin-polarised): 2.0 min on 16 vCPUs (Intel Xeon)."]}}